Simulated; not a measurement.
{"formula": "AgTeO2(NO3)", "space_group": "Pbcn", "property": "lattice thermal conductivity", "of": {"temperature_K": 600}, "method": {"name": "the phonons' Boltzmann equation with three-phonon, four-phonon and isotope scattering, and wave-like tunnelling between branches, on forces from r²SCAN", "program": "The DFT code, phono3py 4.13 and FourPhonon 1.3, with our own scripts for the force constants", "known_error": "In our tests near 300 K, some in PBEsol, crystals that were too anharmonic for this method or had imaginary modes came out at 0.3 to 4 times the measured value."}, "notes": ["An element's sites are numbered in the order in which the structure lists them.", "Wavevectors q are in the reciprocal axes of the conventional cell.", "The values leave out spin–orbit coupling.", "The remaining notes are on the crystal's structure and ground state.", "r²SCAN puts Cu's and Ag's filled d levels too high, so such a compound's gap is typically 0.8 to 1.5 eV too narrow, and can close."], "caution": "Some of these results are doubtful; see the notes after them.", "structure": {"cell": {"a": 5.561, "b": 14.187, "c": 5.316}, "sites": [["Ag", "4c", 0, 0.1168, 0.25], ["N", "4c", 0, 0.7567, 0.25], ["Te", "4c", 0, 0.4381, 0.25], ["O", "4c", 0, 0.846, 0.25], ["O", "8d", 0.144, 0.2864, 0.6113], ["O", "8d", 0.2056, 0.4772, 0.9369]], "relaxed_in": "r²SCAN", "starting_structure": "a measured one from the Crystallography Open Database"}, "values": {"conductivity_W_per_m_K": null}, "ground_state": {"method": "r²SCAN", "program": "dft", "energy_above_hull_meV_per_atom": 15, "magnetic_order": "none"}, "notes_on_the_results": {"notes": ["The conductivity isn't settled, since at 600 K the calculated widths of its phonons are on average 47.5% of their frequencies, counting none as over 100%, and we trust this perturbation theory only up to 8%. Without four-phonon scattering, whose calculated rates are unsure once they are so high, the mean width would be 11.7%. The fitted force constants give no imaginary phonon.", "The solution itself came to 1.09 W/(m K), as a mean over directions. That and the figures below may be far off, and count as no values. In our tests, crystals that were too anharmonic mostly came out at 0.4 to 0.9 times their measured conductivities, but CuI at 4 times. The force constants were fitted to the forces in 46 randomly displaced supercells, with Born charges found by perturbation theory with r²SCAN.", "By direction, the solution came to 0.83 W/(m K) along a, 1.13 along b and 1.30 along c.", "The heat capacity is 2.78 MJ/(m³ K). In displacements as large as classical thermal motion's, the cubic forces are 19% of the harmonic ones. The strongest bonds set that figure, which says little of a loosely held atom. Over all the modes, most of which carry little heat, the phonons' widths are on average 47.5% of their frequencies, and would be 11.7% without four-phonon scattering. Four-phonon collisions make 32% of the scattering of those that carry the heat.", "Half of the heat is carried by phonons below 278 cm⁻¹, and nine tenths below 595, in a spectrum that reaches 1406 and whose widest gap runs from 794 to 1061. Half is carried by free paths of over 0.98 nm, in modes that hold 2.3% of the heat capacity. Half is carried by phonons that are faster than 2.7 km/s, and half by those that live longer than 0.31 ps. These medians follow whichever modes still carry the heat, so more scattering can raise them.", "By frequency, in steps of 100 cm⁻¹ from zero, the shares of the heat are 24, 4, 29, 17, 13, 4 and 8%, with 1% above 700. By branch, counted from the lowest at each wavevector, the first 6 carry 5, 5, 2, 4, 2 and 1%, and the other 90 together 81%.", "These are the 8 modes with the largest shares of the heat on this mesh of 147 wavevectors, each with its number of equivalent wavevectors, its frequency, speed and lifetime, and their joint share: branch 57 at q = (1/7, 1/3, 1/7), ×8, 374 cm⁻¹, 7.9 km/s, 0.19 ps, 3.0%; branch 58 at q = (1/7, 1/3, 1/7), ×8, 424 cm⁻¹, 8.4 km/s, 0.12 ps, 2.1%; branch 58 at q = (2/7, 1/3, 1/7), ×8, 408 cm⁻¹, 7.4 km/s, 0.14 ps, 1.9%; branch 53 at q = (3/7, 1/3, 1/7), ×8, 250 cm⁻¹, 3.3 km/s, 0.67 ps, 1.9%; branch 54 at q = (3/7, 1/3, 1/7), ×8, 251 cm⁻¹, 3.5 km/s, 0.59 ps, 1.9%; branch 4 at q = (1/7, 0, 0), ×2, 29 cm⁻¹, 3.1 km/s, 1.5 ps, 1.7%; branch 57 at q = (2/7, 1/3, 1/7), ×8, 368 cm⁻¹, 5.7 km/s, 0.19 ps, 1.5%; branch 54 at q = (2/7, 1/3, 1/7), ×8, 254 cm⁻¹, 3.5 km/s, 0.44 ps, 1.4%. The modes nearest Γ also stand for the longer waves that the mesh misses, so their shares, and those of the lowest frequencies, depend on the mesh. The four-phonon rates are sampled at random, so the lifetime and share of a mode that is scattered mostly that way can be far off.", "It would be 19% higher without four-phonon scattering, 1% higher with one isotope of each element, and the same by relaxation times. Tunnelling between modes gives 80% of it, or 0.87 W/(m K), which is left out of the shares of the heat above. In grains of 100 nm, whose walls scatter every phonon, it is 1.08 W/(m K), or 99% as much. That includes 0.87 W/(m K) of tunnelling, which was calculated again with the walls' scattering added to the modes' widths. Of the heat in those grains, tunnelling aside, half is carried below 278 cm⁻¹ and nine tenths below 595, and the lowest three branches carry 13%. With tunnelling, the conductivity within such a grain is 0.83 W/(m K) along a, 1.13 along b and 1.29 along c. Tunnelling isn't calculated again for the mean values without four-phonon scattering and with one isotope of each element, but is held at 0.87 W/(m K).", "By the fitted force constants, the lowest optical mode at Γ is 21 cm⁻¹, moving the atoms mostly along a, with 53% of its kinetic energy on Te, 30% on Ag and 16% on O (13% on O3); and the lowest mode of the waves that double the cell, at q = (0, 1/2, 0), is 12 cm⁻¹, moving the atoms mostly along a, with 41% of its kinetic energy on Te, 31% on Ag and 24% on O (10% on O3). Under 40 cm⁻¹ the fit can be off by tens of cm⁻¹, and can hide a weak instability. A mode can be low because its atoms are heavy, so these shares needn't show which atom is held most loosely.", "At 600 K its phonons are strongly damped. Heat then also shifts their frequencies, which is left out, and can change the value by a third or more. The widths and the four-phonon share may be too high, and the conductivity too low, since the crystal has stiff bonds, with phonons up to 1406 cm⁻¹, and where such bonds swing, as in a molecular ion, this method can overstate four-phonon scattering.", "In its harmonic spectrum, by frozen waves, a mode at Γ or on the zone's boundary is too soft, beside the calculation's noise, to be sure of its frequency or that it's real."]}, "run_times": {"this_property": ["Drawing of randomly displaced supercells: 3 s on 4 vCPUs (AMD EPYC).", "r²SCAN single point, 50 runs: from 8 s (96 atoms, 2 k-points) to 72 s (160 atoms, 2×2×2 k-mesh) on 16 vCPUs, summing to 17 min.", "r²SCAN DFPT permittivity and Born charges with their ground state (32 atoms, 40 k-points, further k-points of its own for the field's response): 65 s on 16 vCPUs (AMD EPYC).", "phono3py and FourPhonon, phonon Boltzmann transport with three-phonon scattering and randomly sampled four-phonon processes, after a fit of force constants to given forces (32 atoms, 147 three-phonon q-points): 8.9 min on 16 vCPUs (Intel Xeon).", "Together these used 7.2 vCPU-hours."]}}